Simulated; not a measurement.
{"formula": "TiCoCu", "space_group": "Cmcm", "property": "magnetocrystalline anisotropy and orbital moments", "method": {"name": "r²SCAN with spin–orbit coupling, in the projected form, by second variation, summed by tetrahedra", "program": "dft", "known_error": "On 20 ferromagnetic metals in our tests, given their measured structures and orders, it had the measured easy direction for 16 and the anisotropy constant within a factor of two for 10, but another order can reverse its sign. r²SCAN has no unique form for spins that can tilt. On 60 random magnets with small cells, in the DFT code but with smearing, older PAW data and coarser k-meshes, the spin–orbit part in its multicollinear form, which we trust less, differed from the projected form's by a median of 21%, and had the other sign for 6. In the projected form, second variation came within 10% of self-consistent runs for 56 of the 58 of those that had both."}, "notes": ["The anisotropy is for 0 K, and includes the dipolar energy. We haven't tested the orbital moments against measurements.", "The remaining notes are on the crystal's structure and ground state.", "r²SCAN puts the magnetic metals Cr, Fe and Co too low in energy beside many of their compounds, so one that has been made can seem unstable, most of all where that element is among its competing phases.", "r²SCAN can give a metal moments that are too large, or that the real one lacks, and can choose the wrong order."], "caution": "Some of these results are doubtful; see the notes after them.", "structure": {"cell": {"a": 3.012, "b": 12.499, "c": 4.002}, "sites": [["Ti", "4c", 0, 0.0887, 0.25], ["Co", "4c", 0, 0.426, 0.25], ["Cu", "4c", 0, 0.7605, 0.25]], "relaxed_in": "r²SCAN", "starting_structure": "a calculated one from the Alexandria database"}, "values": {"anisotropy_constant_MJ_per_m3": 0.017, "anisotropy_energy_meV_per_magnetic_atom": 0.004, "easy_axis": "a", "hard_axis": "b", "direction_is_clear_of_the_k_point_error": true, "orbital_moments_μB": {"spins along a": {"Ti": -0.009, "Co": 0.034}, "spins along c": {"Ti": -0.007, "Co": 0.035}}}, "ground_state": {"method": "r²SCAN", "program": "dft", "energy_above_hull_meV_per_atom": 64, "magnetic_order": "antiferromagnetic"}, "notes_on_the_results": {"notes": ["In the calculated order, spins are parallel out to 5.01 Å, and opposed in all of the Co–Co pairs at 5.06 Å and in none at 6.02 Å. The real crystal's pattern can be another.", "Spin–orbit coupling is added to the collinear state by second variation. In r²SCAN the spin moments within atomic spheres are Ti ±0.30, Co ±1.05 μB.", "The easiest direction is a. Spins along c cost 0.0040 meV per magnetic atom more, and along b, the hardest, 0.0086. The barrier between the first two is K = 0.0171 MJ/m³, to within about 0.0046 from the k-points and how they are summed.", "In meV per magnetic atom, the energy along c less that along a is made of +0.0022 from spin–orbit coupling in second variation with smearing, −0.0009 from removing the smearing and +0.0027 from the dipolar fields between the atoms (without a sample's shape). Half the change in each element's spin–orbit energy is Ti +0.0130, Co +0.0003, Cu −0.0106. That splits what two elements cause together equally between them, and would add up to the first part if second order were exact.", "Orbital moments are means over a site's atoms, projected on orthogonalised (Löwdin) atomic orbitals, in second variation, and positive where parallel to the atom's spin.", "The elements' parts nearly cancel, so second variation may be far off a self-consistent result.", "The dipolar part is summed over the spin density of the run without spin–orbit coupling. It leaves out each atom's field on itself, taking an atom to be all the points that lie nearest to it. With touching spheres as the atoms, it would be +0.0026 meV per magnetic atom, in place of +0.0027.", "In its projected form, r²SCAN sees the spin density only along the direction that is being tested, so a tilt of the spins away from that direction has no exchange field.", "The finest k-mesh has 2,400 points. The directions' energies are summed on it by tetrahedra, which have no smearing but converge more slowly with the k-mesh. The density, the spin and orbital moments and the elements' shares have a Gaussian smearing of 0.1 eV. The PAW data and the cutoff, of 561 eV, are the defaults of the DFT code.", "The remaining notes are on the crystal's structure and ground state.", "Learned potentials relaxed some other structures of this formula and put them higher, and DFT didn't calculate them, so one may still be lower."]}, "run_times": {"this_property": ["r²SCAN single point (12 atoms, 300 k-points, spin-polarised): 9 s on 8 vCPUs (AMD EPYC).", "NumPy and SciPy, dipolar sum over the spin density: 2 s on 8 vCPUs (AMD EPYC).", "r²SCAN single point with force-theorem magnetic anisotropy, continued from the converged state (12 atoms, 300 k-points, 2,400-point k-mesh for the non-self-consistent bands, spin-polarised): 3.3 min on 8 vCPUs (AMD EPYC).", "Together these used 28 vCPU-minutes."]}}